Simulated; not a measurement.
{"formula": "Y2MgS4", "space_group": "Cmc2_1", "property": "infrared spectrum", "method": {"name": "r²SCAN, from the harmonic vibrations at Γ and the Born charges", "program": "dft", "known_error": "In our tests of r²SCAN on 200 measured infrared and Raman lines of 41 crystals, half of the frequencies were within 1.6% and nine in ten within 7%, soft ones worst, but no intensity was compared with a measurement."}, "notes": ["By symmetry, the optical modes are 7A2, seen in Raman spectra alone; and 13A1 + 6B1 + 13B2, seen in both Raman and infrared spectra.", "Only a few kinds of bond are examined in naming a mode's motion, so it may also stretch others.", "The lines are at their harmonic, transverse frequencies. Stability away from Γ wasn't calculated. Intensities are areas, averaged over directions and for a mole of the formula as it's written. A relative one has the largest as 100, and is null where symmetry forbids the line. Brackets give the direction of the field that is absorbed. Only the main shares of the kinetic energy are given.", "The remaining notes are on the crystal's structure and ground state.", "The gap in r²SCAN is typically 20 to 30% too narrow, by our tests."], "caution": "Some of these results are doubtful; see the notes after them.", "structure": {"cell": {"a": 3.784, "b": 12.481, "c": 12.851}, "sites": [["Y", "4a", 0, 0.1184, 0], ["Y", "4a", 0, 0.3612, 0.2028], ["Mg", "4a", 0, 0.3751, 0.8394], ["S", "4a", 0, 0.013, 0.7903], ["S", "4a", 0, 0.2604, 0.3896], ["S", "4a", 0, 0.2901, 0.6504], ["S", "4a", 0, 0.4633, 0.0177]], "relaxed_in": "r²SCAN", "starting_structure": "a calculated one from the Materials Project"}, "values": {"infrared_active_lines": 32, "strongest_line_cm-1": 210, "its_intensity_km_per_mol": 966, "total_intensity_km_per_mol": 4107, "highest_polar_longitudinal_frequency_cm-1": 369, "lines": [{"frequency_cm-1": 49, "symmetry": "A2", "relative_intensity": null, "raman_active": true, "kinetic_energy": "Y 56%, S 35%"}, {"frequency_cm-1": 73, "symmetry": "A1 (∥ c)", "relative_intensity": 3, "raman_active": true, "kinetic_energy": "Y 61%, S 34%"}, {"frequency_cm-1": 80, "symmetry": "A2", "relative_intensity": null, "raman_active": true, "kinetic_energy": "Y 78%, S 22%"}, {"frequency_cm-1": 87, "symmetry": "A1 (∥ c)", "relative_intensity": 0, "raman_active": true, "kinetic_energy": "Y 61%, S 33%"}, {"frequency_cm-1": 91, "symmetry": "B1 (∥ a)", "relative_intensity": 0, "raman_active": true, "kinetic_energy": "Y 84%, S 16%"}, {"frequency_cm-1": 110, "symmetry": "B2 (∥ b)", "relative_intensity": 0, "raman_active": true, "kinetic_energy": "Y 79%, S 19%"}, {"frequency_cm-1": 132, "symmetry": "B2 (∥ b)", "relative_intensity": 0, "raman_active": true, "kinetic_energy": "Y 76%, S 22%"}, {"frequency_cm-1": 139, "symmetry": "A1 (∥ c)", "relative_intensity": 20, "raman_active": true, "kinetic_energy": "Y 59%, S 37%"}, {"frequency_cm-1": 143, "symmetry": "A2", "relative_intensity": null, "raman_active": true, "kinetic_energy": "Mg 50%, Y 29%, S 21%"}, {"frequency_cm-1": 146, "symmetry": "B2 (∥ b)", "relative_intensity": 11, "raman_active": true, "kinetic_energy": "S 68%, Mg 16%, Y 16%"}, {"frequency_cm-1": 146, "symmetry": "B1 (∥ a)", "relative_intensity": 4, "raman_active": true, "kinetic_energy": "Mg 57%, Y 24%, S 19%"}, {"frequency_cm-1": 150, "symmetry": "B2 (∥ b)", "relative_intensity": 0, "raman_active": true, "kinetic_energy": "Y 71%, S 22%"}, {"frequency_cm-1": 167, "symmetry": "A1 (∥ c)", "relative_intensity": 7, "raman_active": true, "kinetic_energy": "S 55%, Y 43%"}, {"frequency_cm-1": 184, "symmetry": "A1 (∥ c)", "relative_intensity": 12, "raman_active": true, "kinetic_energy": "S 71%, Y 20%"}, {"frequency_cm-1": 194, "symmetry": "B2 (∥ b)", "relative_intensity": 10, "raman_active": true, "kinetic_energy": "S 72%, Mg 16%"}, {"frequency_cm-1": 203, "symmetry": "A1 (∥ c)", "relative_intensity": 0, "raman_active": true, "kinetic_energy": "S 45%, Mg 30%, Y 25%"}, {"frequency_cm-1": 203, "symmetry": "A2", "relative_intensity": null, "raman_active": true, "kinetic_energy": "S 73%, Mg 15%", "motion": "stretches Y–S"}, {"frequency_cm-1": 203, "symmetry": "B1 (∥ a)", "relative_intensity": 17, "raman_active": true, "kinetic_energy": "S 83%, Y 15%", "motion": "stretches Y–S"}, {"frequency_cm-1": 209, "symmetry": "A2", "relative_intensity": null, "raman_active": true, "kinetic_energy": "S 80%", "motion": "stretches Y–S"}, {"frequency_cm-1": 210, "symmetry": "B1 (∥ a)", "relative_intensity": 100, "raman_active": true, "kinetic_energy": "S 74%, Y 15%", "motion": "stretches Y–S"}, {"frequency_cm-1": 215, "symmetry": "B2 (∥ b)", "relative_intensity": 5, "raman_active": true, "kinetic_energy": "S 69%, Mg 21%", "motion": "stretches Mg–S and Y–S"}, {"frequency_cm-1": 221, "symmetry": "B1 (∥ a)", "relative_intensity": 4, "raman_active": true, "kinetic_energy": "S 85%", "motion": "stretches Mg–S and Y–S"}, {"frequency_cm-1": 224, "symmetry": "A2", "relative_intensity": null, "raman_active": true, "kinetic_energy": "S 85%", "motion": "stretches Y–S"}, {"frequency_cm-1": 233, "symmetry": "B2 (∥ b)", "relative_intensity": 81, "raman_active": true, "kinetic_energy": "S 70%, Y 28%", "motion": "stretches Y–S"}, {"frequency_cm-1": 240, "symmetry": "A1 (∥ c)", "relative_intensity": 22, "raman_active": true, "kinetic_energy": "S 76%", "motion": "stretches Y–S"}, {"frequency_cm-1": 243, "symmetry": "A1 (∥ c)", "relative_intensity": 32, "raman_active": true, "kinetic_energy": "S 48%, Mg 44%", "motion": "stretches Mg–S and Y–S"}, {"frequency_cm-1": 250, "symmetry": "B2 (∥ b)", "relative_intensity": 25, "raman_active": true, "kinetic_energy": "Mg 75%, S 18%", "motion": "stretches Mg–S"}, {"frequency_cm-1": 254, "symmetry": "A2", "relative_intensity": null, "raman_active": true, "kinetic_energy": "S 85%", "motion": "stretches Mg–S and Y–S"}, {"frequency_cm-1": 254, "symmetry": "B1 (∥ a)", "relative_intensity": 33, "raman_active": true, "kinetic_energy": "S 85%", "motion": "stretches Mg–S and Y–S"}, {"frequency_cm-1": 261, "symmetry": "A1 (∥ c)", "relative_intensity": 0, "raman_active": true, "kinetic_energy": "S 39%, Mg 33%, Y 28%"}, {"frequency_cm-1": 265, "symmetry": "B2 (∥ b)", "relative_intensity": 0, "raman_active": true, "kinetic_energy": "S 91%", "motion": "stretches Y–S"}, {"frequency_cm-1": 275, "symmetry": "B2 (∥ b)", "relative_intensity": 0, "raman_active": true, "kinetic_energy": "S 71%, Mg 19%", "motion": "stretches Y–S and Mg–S"}, {"frequency_cm-1": 280, "symmetry": "A1 (∥ c)", "relative_intensity": 15, "raman_active": true, "kinetic_energy": "S 57%, Mg 38%", "motion": "stretches Mg–S"}, {"frequency_cm-1": 284, "symmetry": "A1 (∥ c)", "relative_intensity": 14, "raman_active": true, "kinetic_energy": "S 86%", "motion": "stretches Y–S"}, {"frequency_cm-1": 308, "symmetry": "A1 (∥ c)", "relative_intensity": 1, "raman_active": true, "kinetic_energy": "S 88%", "motion": "stretches Y–S"}, {"frequency_cm-1": 310, "symmetry": "B2 (∥ b)", "relative_intensity": 2, "raman_active": true, "kinetic_energy": "S 95%", "motion": "stretches Y–S"}, {"frequency_cm-1": 322, "symmetry": "A1 (∥ c)", "relative_intensity": 1, "raman_active": true, "kinetic_energy": "S 93%", "motion": "stretches Y–S"}, {"frequency_cm-1": 331, "symmetry": "B2 (∥ b)", "relative_intensity": 0, "raman_active": true, "kinetic_energy": "S 80%", "motion": "stretches Y–S"}, {"frequency_cm-1": 342, "symmetry": "B2 (∥ b)", "relative_intensity": 2, "raman_active": true, "kinetic_energy": "S 63%, Mg 22%", "motion": "stretches Y–S and Mg–S"}]}, "ground_state": {"method": "r²SCAN", "program": "dft", "energy_above_hull_meV_per_atom": 20, "magnetic_order": "none"}, "notes_on_the_results": {"notes": ["The second strongest line, at 233 cm⁻¹, is 81% as strong as the strongest, so a small error could make them change places.", "The Born charges, as means over directions and each element's atoms, are 3.84 for Y, 2.44 for Mg and −2.53 for S. A line's dipole needn't follow from the mean Born charges, since their principal values run from −3.17 to −1.74 for S.", "The remaining notes are on the crystal's structure and ground state.", "Another structure of this formula, one from the Materials Project in space group Fd-3m, lies 9 meV per atom below the crystal."]}, "run_times": {"this_property": ["r²SCAN DFPT Γ-point phonons, permittivity and Born charges with their ground state (14 atoms, 80 k-points, further k-points of its own for the field's response): 73 s on 16 vCPUs (Intel Xeon)."]}}